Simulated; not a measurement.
{"formula": "Ba3Sn2S7", "space_group": "P2_1/c", "property": "electric field gradients and quadrupole couplings", "method": {"name": "r²SCAN+rVV10", "program": "dft", "known_error": "In our tests on 74 crystals, 83 quadrupole couplings of various elements lay typically 10% from the measured ones, and within 25% four times in five, though small ones can be far off."}, "notes": ["The gradients are for atoms at rest. Vzz is the tensor's principal value of largest size. A coupling is the size of eQVzz/h, for the isotope's tabulated quadrupole moment Q (Stone, IAEA, INDC(NDS)-0833, 2021). A site's number counts its element's sites in the structure's order.", "Spin–orbit coupling is left out, which can move the gradients at and beside Sn. In our tests it moved some heavy elements' by next to nothing, and Bi's in Bi₂Se₃ by over half.", "The remaining notes are on the crystal's structure and ground state.", "The gap in r²SCAN+rVV10 is typically 20 to 30% too narrow, by our tests."], "caution": "Some of these results are doubtful; see the notes after them.", "structure": {"cell": {"a": 11.081, "b": 6.77, "c": 18.745, "beta": 100.89}, "sites": [["Ba", "4e", 0.0115, 0.2204, 0.1079], ["Ba", "4e", 0.2416, 0.2227, 0.8342], ["Ba", "4e", 0.4411, 0.2289, 0.6103], ["Sn", "4e", 0.2247, 0.7018, 0.1957], ["Sn", "4e", 0.2945, 0.7021, 0.5032], ["S", "4e", 0.0453, 0.5623, 0.23], ["S", "4e", 0.1733, 0.5802, 0.0667], ["S", "4e", 0.1813, 0.1003, 0.989], ["S", "4e", 0.2524, 0.047, 0.1924], ["S", "4e", 0.2674, 0.6805, 0.8816], ["S", "4e", 0.4059, 0.5297, 0.2467], ["S", "4e", 0.5, 0.7256, 0.5614]], "relaxed_in": "r²SCAN+rVV10", "starting_structure": "a measured one from the Crystallography Open Database"}, "values": {"sites": {"Ba1": {"Vzz_1e21_V_per_m2": 9.17, "asymmetry": 0.72, "isotope": "137Ba", "quadrupole_coupling_size_MHz": 52.3, "highest_NQR_line_MHz": 28.3}, "Ba2": {"Vzz_1e21_V_per_m2": -5.95, "asymmetry": 0.63, "isotope": "137Ba", "quadrupole_coupling_size_MHz": 34.0, "highest_NQR_line_MHz": 18.1}, "Ba3": {"Vzz_1e21_V_per_m2": -5.11, "asymmetry": 0.82, "isotope": "137Ba", "quadrupole_coupling_size_MHz": 29.2, "highest_NQR_line_MHz": 16.1}, "Sn1": {"Vzz_1e21_V_per_m2": 17.2, "asymmetry": 0.13}, "Sn2": {"Vzz_1e21_V_per_m2": 10.4, "asymmetry": 0.84}, "S1": {"Vzz_1e21_V_per_m2": 14.1, "asymmetry": 0.08, "Vzz_axis": "towards a neighbouring Sn", "isotope": "33S", "quadrupole_coupling_size_MHz": 23.7, "highest_NQR_line_MHz": 11.9}, "S2": {"Vzz_1e21_V_per_m2": -10.8, "asymmetry": 0.6, "Vzz_axis": "at 89° to its shortest bond (to Sn)", "isotope": "33S", "quadrupole_coupling_size_MHz": 18.0, "highest_NQR_line_MHz": 9.54}, "S3": {"Vzz_1e21_V_per_m2": 14.7, "asymmetry": 0.19, "Vzz_axis": "towards a neighbouring Sn", "isotope": "33S", "quadrupole_coupling_size_MHz": 24.7, "highest_NQR_line_MHz": 12.4}, "S4": {"Vzz_1e21_V_per_m2": 15.0, "asymmetry": 0.09, "Vzz_axis": "towards a neighbouring Sn", "isotope": "33S", "quadrupole_coupling_size_MHz": 25.1, "highest_NQR_line_MHz": 12.6}, "S5": {"Vzz_1e21_V_per_m2": 13.4, "asymmetry": 0.12, "Vzz_axis": "towards a neighbouring Sn", "isotope": "33S", "quadrupole_coupling_size_MHz": 22.5, "highest_NQR_line_MHz": 11.3}, "S6": {"Vzz_1e21_V_per_m2": 15.7, "asymmetry": 0.08, "Vzz_axis": "towards a neighbouring Sn", "isotope": "33S", "quadrupole_coupling_size_MHz": 26.3, "highest_NQR_line_MHz": 13.2}, "S7": {"Vzz_1e21_V_per_m2": 15.1, "asymmetry": 0.18, "Vzz_axis": "towards a neighbouring Sn", "isotope": "33S", "quadrupole_coupling_size_MHz": 25.3, "highest_NQR_line_MHz": 12.7}}}, "ground_state": {"method": "r²SCAN+rVV10", "program": "dft", "energy_above_hull_meV_per_atom": 9, "magnetic_order": "none"}, "notes_on_the_results": {"notes": ["By Löwdin's projections, S4's p orbital along the axis of Vzz holds 1.32 electrons, and the two across it 1.71 each on average; S6's p orbital along the axis of Vzz holds 1.30 electrons, and the two across it 1.70 each on average; S7's p orbital along the axis of Vzz holds 1.31 electrons, and the two across it 1.72 each on average. These counts move charge from anions to cations, so they compare only between sites with like neighbours, and to about 0.03 electron. In our tests such counts followed large changes of a gradient, but not always those of about 10%.", "Where the asymmetry is near 1, Vzz's sign and axis say little."]}, "run_times": {"this_property": ["r²SCAN+rVV10 single point with electric field gradients (48 atoms, 36 k-points): 45 s on 16 vCPUs (AMD EPYC).", "r²SCAN+rVV10 single point (48 atoms, 36 k-points): 86 s on 16 vCPUs (AMD EPYC).", "Together these used 35 vCPU-minutes."]}}